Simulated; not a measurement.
{"formula": "InS", "space_group": "Pnnm", "property": "point defect", "of": {"defect": "P on S's site"}, "method": {"name": "HSE06 supercell at one k-point, with the atoms held where r²SCAN left them after a search in PBEsol, and corrected for its size", "program": "VASP 6.6.1, with our DFT code for the band gap and the permittivities, and pydefect 0.10.1 for the correction", "known_error": "Only two deep acceptors' levels were checked, which were 0.06 and 0.13 eV deeper than measured."}, "notes": ["Charges from +3 to −1 were calculated, in a supercell of 48 atoms whose images lie 10.2 Å apart. There, at one mean-value k-point, away from Γ, VASP relaxed 16 defect structures with PBEsol, and then, with r²SCAN, the best at each charge that the defect held. A relaxation stops, often at its first step in the second functional, once it is predicted to gain under 4 meV more in the first or 8 meV in the second, and that gain is counted. One that runs out of steps may have up to 50 meV left. The size correction (after Kumagai and Oba) uses a static permittivity of 12.7 to 15.5 by axis.", "Only the nearest neighbours are listed, so longer bonds may be left out.", "The remaining notes are on the crystal's structure and ground state.", "The gap in r²SCAN is typically 20 to 30% too narrow, by our tests."], "caution": "Some of these results are doubtful; see the notes after them.", "values": {"host_band_gap_eV": 2.2, "stable_charges": null, "transition_levels": [{"charges": "+1/-1", "above_valence_band_eV": null, "below_conduction_band_eV": null}]}, "structure": {"cell": {"a": 4.703, "b": 10.658, "c": 3.964}, "sites": [["In", "4g", 0.124, 0.1194, 0], ["S", "4g", 0.0417, 0.6552, 0]], "relaxed_in": "r²SCAN", "starting_structure": "a measured one from the Crystallography Open Database"}, "ground_state": {"method": "r²SCAN", "program": "our DFT code", "energy_above_hull_meV_per_atom": 0, "magnetic_order": "none"}, "notes_on_the_results": {"notes": ["VASP then ran HSE06 on four of the defect's structures and on the perfect cell, with the atoms held. Those are the states that were stable in r²SCAN or might become so, and the hybrid hasn't tested any other charge. The valence-band top is the perfect cell's highest level, moved by r²SCAN's step from its k-point to the true top, and the gap of 2.2 eV is HSE06's by our DFT code.", "As the Fermi level rises through the gap, the defect's charge seems to go from +1 to −1. (+1/−1) isn't settled: at a charge of 0, the search for a trapped hole found only one that has at most a quarter of its orbital on any one atom, and whose depth this method can't give. Whatever that state's energy, the charges +1 and −1 cross 0.81 eV above the valence-band top and 1.38 eV below the conduction-band bottom, so the acceptor level is at least that deep. The charge of +1 may not be stable at all, since the state at a charge of 0 may lie lower.", "Counting from the valence-band top, the study from r²SCAN's energies, in the same gap, has (+1/−1) unsettled at 0.77 eV.", "At a charge of −1, it has 3 In at 2.49 to 2.53 Å, where S had 3 In at 2.53 to 2.56 Å, and lies 0.3 Å off the site. At a charge of +1, it has 1 S at 2.18 Å and 2 In at 2.57 Å, where S had 3 In at 2.53 to 2.56 Å, and lies 0.4 Å off the site, and one S atom has moved 0.9 Å towards the defect's site.", "Another form of this crystal is 5 meV per atom lower, so this one may be unstable to a distortion that this supercell can't hold.", "The remaining notes are on the crystal's structure and ground state.", "Its volume ends 7% larger than in the measured structure from which it began, which is beyond the usual error."]}, "run_times": {"this_property": ["Our DFT code, r²SCAN single point (8 atoms, 48 k-points): 4 s on 4 vCPUs (AMD EPYC).", "Our DFT code, HSE06 single point with band energies (8 atoms, 64 k-points, bands at 6 k-points): 62 s on 16 vCPUs (AMD EPYC).", "Our DFT code, r²SCAN single point with band energies (8 atoms, 96 k-points, bands at 4 k-points): 6 s on 4 vCPUs (AMD EPYC).", "Our DFT code, r²SCAN DFPT Γ-point phonons, permittivity and Born charges with their ground state (8 atoms, 80 k-points, further k-points of its own for the field's response): 22 s on 16 vCPUs (AMD EPYC).", "pydefect, finite-size charge corrections, 25 runs: 2 to 3 s each on 4 vCPUs, summing to 57 s.", "Its runs, timed or not, include those on the perfect crystal, and the semilocal search for the defect's structures."]}}